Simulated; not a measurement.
{"formula": "LaY7O12", "space_group": "C2/c", "property": "dielectric response", "method": {"name": "r²SCAN perturbation theory, at 0 K", "program": "dft", "known_error": "In our tests against measurements, in r²SCAN, electronic permittivities of main-group and closed-shell compounds were typically 4% too high (65 crystals), and static ones under 20 were 4% off (85, mostly measured at room temperature)."}, "notes": ["The indices and the reflectance, at normal incidence, hold well below the gap and above the vibrations, and the polarisability is by Clausius and Mossotti's relation. A single permittivity is a mean over directions, and the single index and the reflectance follow from the mean electronic permittivity. The principal indices are listed lowest first, and the birefringence is their spread.", "Tensors have x along a and y in the plane of a and b, and a Born tensor is that of the atom at its site's listed position, with a row for each direction of the field. An element's sites are numbered in the structure's order.", "The listed frequencies are harmonic, at Γ and transverse, with each degenerate set given once. Stability away from Γ wasn't calculated.", "The remaining notes are on the crystal's structure and ground state.", "The gap in r²SCAN is typically 20 to 30% too narrow, by our tests."], "structure": {"cell": {"a": 15.083, "b": 10.706, "c": 10.697, "beta": 134.75}, "sites": [["La", "4a", 0, 0, 0], ["Y", "4b", 0, 0.5, 0], ["Y", "4e", 0, 0.2235, 0.25], ["Y", "4e", 0, 0.7151, 0.25], ["Y", "8f", 0.2194, 0.2513, 0.721], ["Y", "8f", 0.2463, 0.4982, 0.5269], ["O", "8f", 0.0967, 0.3718, 0.4577], ["O", "8f", 0.1067, 0.1333, 0.7555], ["O", "8f", 0.1278, 0.3584, 0.0296], ["O", "8f", 0.1333, 0.1453, 0.2381], ["O", "8f", 0.1407, 0.404, 0.7699], ["O", "8f", 0.1463, 0.107, 0.5146]], "relaxed_in": "r²SCAN", "starting_structure": "an ordered model of a disordered alloy, made by putting other elements into a structure from the Materials Project or the Crystallography Open Database and relaxing it with the learned potential PET-OMat"}, "values": {"static_permittivity": 13.8, "electronic_permittivity": 3.79, "ionic_permittivity": 9.96, "refractive_index": 1.95, "principal_refractive_indices": [1.946, 1.947, 1.948], "birefringence": 0.002, "reflectance_below_the_gap": 0.103, "electronic_polarisability_Å3_per_formula_unit": 35.3, "static_permittivity_tensor": [[13.8, 0, 0], [0, 13.8, 0], [0, 0, 13.7]], "electronic_permittivity_tensor": [[3.79, 0, 0], [0, 3.79, 0], [0, 0, 3.8]], "born_charges_e": [{"site": "La", "mean": 4.04, "tensor": [[3.58, -0.7, 0.04], [-0.72, 4.04, 0.03], [0.03, 0.05, 4.5]]}, {"site": "Y1", "mean": 3.75, "tensor": [[4.19, 0.02, -0.03], [0.02, 3.74, 0.6], [-0.03, 0.61, 3.31]]}, {"site": "Y2", "mean": 3.64, "tensor": [[3.36, 0, -0.16], [0, 3.49, 0], [-0.15, 0, 4.08]]}, {"site": "Y3", "mean": 3.62, "tensor": [[4.04, 0, -0.04], [0, 3.47, 0], [-0.11, 0, 3.34]]}, {"site": "Y4", "mean": 3.63, "tensor": [[3.56, 0.25, -0.07], [0.28, 3.83, -0.25], [-0.04, -0.22, 3.51]]}, {"site": "Y5", "mean": 3.63, "tensor": [[3.65, -0.28, 0.16], [-0.22, 3.59, -0.24], [0.19, -0.25, 3.65]]}, {"site": "O1", "mean": -2.45, "tensor": [[-2.32, 0.03, -0.01], [-0.01, -2.68, -0.28], [-0.03, -0.37, -2.35]]}, {"site": "O2", "mean": -2.48, "tensor": [[-2.37, 0.36, -0.04], [0.28, -2.71, 0.02], [-0.01, -0.02, -2.35]]}, {"site": "O3", "mean": -2.43, "tensor": [[-2.28, 0.11, -0.14], [0.16, -2.29, 0.2], [-0.18, 0.12, -2.72]]}, {"site": "O4", "mean": -2.5, "tensor": [[-2.77, -0.14, -0.18], [-0.23, -2.36, -0.21], [-0.15, -0.18, -2.36]]}, {"site": "O5", "mean": -2.44, "tensor": [[-2.27, 0.09, 0.14], [0.14, -2.34, -0.19], [0.23, -0.19, -2.71]]}, {"site": "O6", "mean": -2.49, "tensor": [[-2.79, 0.11, 0.23], [0.12, -2.4, -0.2], [0.13, -0.16, -2.28]]}], "infrared_active_frequencies_cm-1": [73, 84, 109, 111, 116, 125, 130, 142, 148, 155, 158, 159, 171, 171, 176, 185, 185, 186, 214, 221, 222, 223, 224, 234, 270, 274, 275, 283, 283, 284, 290, 303, 304, 306, 312, 315, 317, 332, 334, 337, 338, 340, 354, 357, 360, 378, 381, 394, 395, 395, 426, 429, 441, 448, 468, 468, 472, 496, 547, 548, 549, 575, 577], "permittivity_that_each_adds": [0.12, 0.19, 0.0, 0.01, 0.01, 0.01, 0.03, 0.0, 0.01, 0.04, 0.03, 0.0, 0.01, 0.02, 0.02, 0.01, 0.01, 0.01, 0.07, 0.0, 0.17, 0.05, 0.06, 0.03, 1.54, 1.3, 0.83, 0.17, 0.48, 0.23, 0.03, 0.06, 0.07, 0.0, 0.23, 0.39, 0.4, 0.05, 0.03, 0.12, 0.01, 0.02, 1.11, 0.95, 0.73, 0.0, 0.01, 0.07, 0.02, 0.02, 0.03, 0.0, 0.02, 0.01, 0.0, 0.0, 0.0, 0.0, 0.04, 0.04, 0.03, 0.0, 0.0], "other_optical_frequencies_cm-1": [126, 127, 127, 132, 134, 135, 152, 179, 180, 181, 193, 194, 220, 224, 227, 233, 235, 236, 285, 290, 293, 296, 296, 303, 310, 312, 332, 335, 340, 349, 360, 364, 366, 371, 372, 386, 389, 390, 409, 422, 423, 426, 449, 451, 457, 521, 527, 532, 551, 560, 561, 577, 587, 588], "highest_polar_longitudinal_frequency_cm-1": 614}, "ground_state": {"method": "r²SCAN", "program": "dft", "energy_above_hull_meV_per_atom": 13, "magnetic_order": "none"}, "notes_on_the_results": {"notes": ["Of the 9.96 that the ions add to the mean permittivity, 1.54 comes from the vibration at 270 cm⁻¹ (kinetic energy 66% O and 29% Y), 1.30 from that at 274 cm⁻¹ (64% O and 34% Y) and 1.11 from that at 354 cm⁻¹ (87% O and 11% Y). The lowest vibration that adds 0.1 or more is at 73 cm⁻¹ (76% La and 18% Y), and adds 0.12. The polar vibrations' mean frequency, weighted by what each adds and taken over inverse squares, is 246 cm⁻¹.", "The lowest optical vibration's kinetic energy is 76% La and 18% Y, and the highest one's 95% O.", "The structure's symmetry forbids piezoelectricity."]}, "run_times": {"this_property": ["r²SCAN DFPT Γ-point phonons, permittivity and Born charges with their ground state (40 atoms, 24 k-points, further k-points of its own for the field's response): 3.0 min on 16 vCPUs (AMD EPYC)."]}}